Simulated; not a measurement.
{"formula": "InAlSeS2", "space_group": "Cmc2_1", "property": "relaxed structure and formation energy", "method": {"name": "r²SCAN+rVV10", "program": "dft", "known_error": "On layered crystals in our tests, it missed measured formation enthalpies by 0.08 eV per atom and volumes by 1.9% on average. Its competing phases and elements may have used one too. Put on one zero, their energies agreed within 0.13 meV per atom in nine of ten, but about one magnetic run in fifty ended in another state."}, "notes": ["A learned potential took the relaxation's first steps, and DFT finished it. No distortion of lower symmetry was looked for, except any that an order of spins or orbitals brings, so the crystal may be unstable against one.", "The hull is built from a list of measured and predicted phases of these elements, in the same method. Most of those were relaxed by a learned potential and then loosely by DFT, which in a few left the potential's cell as it was.", "A label such as S1 counts that element's sites, in the structure's order.", "The formation energy is relative to fcc In, fcc Al, trigonal Se and orthorhombic S₈.", "Our list of phases has no other structure of this formula, so none was compared.", "The gap in r²SCAN+rVV10 is typically 20 to 30% too narrow, by our tests."], "values": {"formation_energy_eV_per_atom": -0.954, "energy_above_hull_meV_per_atom": 29, "cohesive_energy_eV_per_atom": 4.0, "band_gap_eV": 2.09, "gap_is_direct": false, "least_direct_gap_eV": 2.23, "density_g_per_cm3": 4.05, "volume_Å3_per_atom": 23.34, "magnetic_order": "none", "dimensions_of_bonding": 2, "is_polar": true, "nearest_neighbours_Å": {"Al–S": 2.22, "Al–Se": 2.41, "In–S": 2.55}, "neighbours": {"In": "5 S (2 at 2.55, 1 at 2.64 and 2 at 2.71 Å) and 1 Se at 2.77 Å [InS₅Se octahedron, angles 84 to 98°]", "Al": "2 S at 2.22 and 2.29 Å and 2 Se at 2.41 Å [AlS₂Se₂ tetrahedron, angles 102 to 123°]", "Se": "2 Al at 2.41 Å (106° apart) and 1 In at 2.77 Å", "S1": "1 Al at 2.29 Å and 3 In (1 at 2.64 and 2 at 2.71 Å)", "S2": "1 Al at 2.22 Å and 2 In at 2.55 Å"}, "shortest_distances_of_other_pairs_Å": {"In–Al": 3.49, "In–In": 3.85, "Al–Al": 3.85}, "lowest_mixture_of_other_formulas": [{"formula": "Al2S3", "space_group": "I4_1/amd", "share_of_atoms": 0.5, "formation_energy_eV_per_atom": -1.26, "structure_is_from": "the Materials Project"}, {"formula": "In2Se3", "space_group": "I4_1/amd", "share_of_atoms": 0.333, "formation_energy_eV_per_atom": -0.674, "structure_is_by_analogy": true}, {"formula": "In2S3", "space_group": "I4_1/amd", "share_of_atoms": 0.167, "formation_energy_eV_per_atom": -0.772, "structure_is_from": "the Materials Project"}], "energy_above_that_mixture_meV_per_atom": 29}, "structure": {"cell": {"a": 3.845, "b": 19.583, "c": 6.201}, "sites": [["In", "4a", 0, 0.1683, 0], ["Al", "4a", 0, 0.3818, 0.0573], ["Se", "4a", 0, 0.0615, 0.7065], ["S", "4a", 0, 0.2799, 0.2392], ["S", "4a", 0, 0.3895, 0.7003]], "relaxed_in": "r²SCAN+rVV10", "before_relaxation": {"source": "a calculated one, made by putting other elements into a structure from the Materials Project or the Crystallography Open Database and relaxing it with the learned potential PET-OMat", "space_group": "Cmc2_1", "cell": {"a": 3.905, "b": 20.739, "c": 6.244}, "sites": [["In", "4a", 0, 0.1715, 0], ["Al", "4a", 0, 0.3747, 0.0551], ["Se", "4a", 0, 0.0709, 0.7031], ["S", "4a", 0, 0.2788, 0.2385], ["S", "4a", 0, 0.3839, 0.6986]]}}, "notes_on_the_results": {"notes": ["Through its 1 Se and 5 S, In shares edges with 2 In and 2 Al, and corners with 4 In (In–S–In 130°) and 3 Al. Through its 2 Se and 2 S, Al shares edges with 2 In, and corners with 3 In and 2 Al (Al–Se–Al 106°).", "The strongest bonds, judged by their lengths, form layers, and the shortest contact between those is Se–S at 3.88 Å.", "No moments survive from a start with parallel spins.", "The band gap is indirect, from a point near k = (0.33, 1, 0) to Γ. The least direct gap lies at Γ. Here k is in the reciprocal axes of the conventional cell."]}, "run_times": {"relaxation_and_ground_state": ["The learned potential PET-MAD, first guess at the structure, which DFT may not use (10 atoms): 12 s on 4 vCPUs (Intel Xeon).", "r²SCAN+rVV10 single point (10 atoms, 40 k-points, spin-polarised): 19 s on 4 vCPUs (AMD EPYC).", "r²SCAN+rVV10 relaxation (10 atoms, 40 k-points, 8 steps): 34 s on 4 vCPUs (AMD EPYC).", "r²SCAN+rVV10 relaxation (10 atoms, 200 k-points, 2 steps): 9 s on 16 vCPUs (AMD EPYC).", "r²SCAN+rVV10 single point with band energies (10 atoms, 40 k-points, bands at 63 k-points): 11 s on 16 vCPUs (AMD EPYC).", "r²SCAN+rVV10 single point with band energies (10 atoms, 40 k-points, bands at 10 k-points): 14 s on 4 vCPUs (AMD EPYC).", "Together these used 11 vCPU-minutes."]}}